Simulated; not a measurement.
{"material": "amorphous SiO₂/largely crystalline HfO₂ with an oxide layer of 75% P and 25% Dy", "family": "dipole layers between amorphous silica and largely crystalline hafnia", "design": {"dopant": "Dy", "codopant": "P", "share": 75}, "added_cations_1e14_per_cm2": {"Dy": 1.81, "P": 5.44}, "method": "Learned potentials made this structure. NEP89 quenched the two films, and PET-MAD relaxed them, and then, with every mass set to 25 u, melted the middle of the stack at 5000 K, held it at 3200 K for 4.5 ps, cooled it to 1400 K in 9 ps and then to 100 K, and relaxed it. r²SCAN in our DFT code at 500 eV (PAW, Γ point, dipole correction) then relaxed it for up to 12 steps, towards 0.12 eV/Å. Atoms tagged 0 stayed where the potentials put them, and those tagged 2 moved as one body. The undoped stacks' and crystalline oxides' values were calculated beforehand in our DFT code, with the same PAW files. A threshold shift is the vacuum step of a blank, which is the same stack with a layer of HfO₂, less this stack's. The learned potential is poor for open 4f shells, so it melted Y in place of Dy, and only the DFT relaxation tells the two apart. There Dy is trivalent, with its 4f electrons held in the core, so their levels are left out of the gap. In trials with P alone, no chain of bonds joined the silica to the hafnia in 3 of 16 cells. The shift of such a cell is that of two separate faces with the oxide between them, and not of a bonded gate stack.", "check_against_measurements": "This method missed its check: for six elements, differences between mean shifts were 0.32 V off, where 0.25 was allowed and predicting no change gives 0.44. That supports a large change's direction, and not its size. The other quantities are unchecked. Measured with Dy alone, in other stacks: about −0.25 V from a 1 nm cap, of which an unknown share reached the interface (Van Elshocht et al., Journal of Vacuum Science and Technology B 27, 209, 2009). No measured shift was compared for P.", "limits": "There is no silicon channel, gate metal or fixed charge, and the layer was put at the interface by hand. The potentials have no explicit long-range electrostatics. PET-MAD's energies favour large dipoles more than r²SCAN's do, so it probably exaggerates differences between layers. The slab's free faces can set its gap. The melt's height is fixed by an assumed volume for each oxide, which the added thickness mostly repeats.", "note": "This is one small glass. Its step scatters from glass to glass by 0.6 to 1.2 V, depending on the layer, so only the mean of many is a prediction. A state's shares are as our DFT code divides it among the atoms, and another division would give other shares.", "caution": "Some of these results are doubtful; see the notes after them.", "zero_of_the_shifts": "The blank only adds HfO₂ to HfO₂, which should shift nothing, yet its vacuum step lies 0.26 ± 0.05 V from that of the stack with no layer, for an unknown cause. So the zero of these shifts is unsure by about that much, and those from the blank were mostly more negative than the measured ones.", "threshold_shift_of_all_cells_V": {"mean": -0.463, "standard_error": 0.103, "cells": 126, "mean_from_the_stack_with_no_layer": -0.189}, "r2SCAN": {"vacuum_step_hafnia_less_silica_eV": -1.323, "slab_gap_eV": 4.327, "highest_filled_state_shares": {"Si": 0.0, "O": 0.94, "Hf": 0.05, "P": 0.0, "Dy": 0.0}, "lowest_empty_state_shares": {"Si": 0.0, "O": 0.42, "Hf": 0.58, "P": 0.0, "Dy": 0.0}, "threshold_shift_V": -0.277, "largest_force_left_eV_per_angstrom": 0.262, "dopants": {"Dy": {"effective_coordination_number": 5.68, "oxygen_bond_angstrom": 2.26, "share_of_its_oxygens_on_Si": 0.15, "share_of_its_oxygens_on_Hf": 0.54}, "P": {"effective_coordination_number": 3.94, "oxygen_bond_angstrom": 1.536, "share_of_its_oxygens_on_Si": 0.13, "share_of_its_oxygens_on_Hf": 0.61}}, "Si_O_Si_bridges": 45, "oxygens_on_one_Si": 6, "O_O_bonds": 0}, "structure_from_the_learned_potentials": {"cell_angstrom": [10.5, 10.5, 30.0], "elements": "Si Si Si Si O Si O O O O O O O O Si O Si O O O O Si Si O Si O Si Si O Si O Si O O Si O O Si Si O Si O O O Si O Si O O O O O O O O Si O O O Si O O O O O O Si O O O Si O O O O Hf Hf Hf O O Hf O Hf O Hf O O Hf O O Hf Hf O O Hf Hf O O Hf Hf O O O O Hf O O Hf O Hf O O Hf O O O O O O O Hf O O O O Hf Hf O O O O O Hf Hf O O O O O O O O Hf Hf O O P P P O O O O O O O O O O O O P O Dy O O Dy O P P", "tags": "10110101010010101001100110010000001010010001110011011111001011010101111012222222211112211112212111111122111221212121221211121121221112221212222211111111111111111111111111", "positions_angstrom": [[5.246, 9.922, 11.671], [0.029, 0.477, 6.21], [3.882, 1.919, 11.647], [1.412, 1.076, 9.886], [0.359, 4.674, 5.571], [9.356, 2.53, 11.03], [9.82, 3.483, 7.593], [8.478, 1.31, 11.618], [0.684, 6.24, 7.781], [6.838, 9.68, 11.855], [0.181, 1.954, 5.559], [3.672, 9.9, 7.863], [10.176, 7.617, 10.113], [10.15, 7.222, 5.582], [4.388, 3.901, 9.519], [7.643, 7.976, 5.66], [10.286, 6.256, 9.159], [6.54, 6.491, 7.458], [8.519, 3.264, 5.29], [4.993, 10.231, 10.092], [1.46, 8.582, 12.0], [5.299, 6.483, 8.47], [2.772, 0.63, 7.261], [3.426, 2.902, 12.792], [8.251, 10.237, 11.287], [7.267, 3.893, 7.513], [9.726, 9.904, 8.731], [1.965, 5.161, 11.021], [4.418, 3.445, 7.962], [9.18, 8.419, 6.087], [9.658, 9.838, 5.411], [4.358, 3.107, 6.391], [4.987, 6.878, 5.379], [2.139, 1.494, 8.489], [9.481, 6.634, 14.224], [1.559, 10.446, 6.419], [4.242, 8.682, 12.105], [0.732, 6.16, 6.151], [6.57, 6.749, 5.87], [5.287, 7.971, 9.056], [3.713, 6.039, 6.042], [9.44, 8.628, 7.706], [3.912, 6.239, 7.646], [2.893, 4.23, 10.098], [4.217, 9.172, 9.166], [2.844, 6.463, 11.403], [8.556, 4.02, 8.468], [9.779, 0.637, 7.655], [4.795, 0.779, 12.408], [10.029, 7.052, 12.756], [2.232, 6.563, 5.649], [0.276, 2.119, 10.384], [5.317, 5.267, 9.568], [9.465, 9.428, 11.968], [8.466, 3.261, 9.892], [10.419, 8.168, 11.668], [7.074, 5.351, 5.22], [8.817, 5.601, 8.791], [9.688, 3.495, 12.329], [9.993, 3.36, 5.982], [0.595, 5.297, 10.184], [2.596, 1.086, 10.988], [3.708, 4.437, 5.694], [0.598, 10.158, 9.608], [3.584, 1.677, 6.302], [1.39, 4.692, 12.493], [7.146, 3.866, 5.888], [4.801, 2.664, 10.486], [2.901, 8.563, 9.869], [8.42, 10.036, 9.679], [2.881, 8.082, 11.41], [5.812, 2.971, 5.658], [9.131, 1.201, 19.04], [0.695, 6.644, 24.728], [7.698, 6.644, 24.72], [4.198, 0.025, 23.25], [5.947, 2.69, 24.35], [7.698, 0.027, 23.252], [5.948, 4.16, 22.958], [9.45, 6.689, 22.765], [9.447, 2.689, 24.357], [5.522, 3.316, 17.715], [5.437, 10.297, 16.894], [1.585, 6.249, 17.111], [8.183, 9.698, 19.348], [5.949, 6.688, 22.765], [9.448, 4.16, 22.966], [1.99, 1.884, 20.55], [4.269, 10.484, 18.68], [4.016, 2.426, 20.19], [7.759, 7.768, 16.171], [7.698, 5.275, 23.247], [7.694, 3.837, 24.778], [0.747, 5.582, 21.156], [0.698, 5.277, 23.253], [5.214, 4.042, 19.585], [0.222, 2.715, 20.763], [8.807, 8.735, 17.667], [9.116, 2.292, 17.33], [3.013, 9.335, 19.81], [6.639, 8.68, 20.023], [3.928, 7.832, 20.922], [2.444, 1.44, 22.768], [2.446, 9.413, 22.966], [8.765, 2.255, 20.68], [1.52, 0.017, 20.689], [0.108, 1.12, 16.722], [0.696, 0.027, 23.253], [5.949, 1.437, 22.767], [5.85, 7.022, 20.681], [2.444, 6.691, 22.769], [8.049, 5.759, 17.114], [4.198, 5.276, 23.249], [9.969, 4.096, 16.96], [4.199, 6.642, 24.723], [6.679, 0.407, 18.409], [9.447, 9.412, 22.961], [4.198, 3.835, 24.776], [4.202, 10.431, 21.181], [5.948, 9.409, 22.961], [5.556, 0.957, 20.158], [7.703, 0.474, 21.044], [7.751, 5.883, 21.124], [0.697, 1.395, 24.728], [6.681, 2.807, 20.322], [9.541, 6.634, 20.699], [2.447, 2.689, 24.353], [4.0, 6.144, 16.618], [7.696, 9.086, 24.778], [0.694, 9.087, 24.779], [1.557, 7.776, 19.664], [9.492, 8.501, 20.265], [2.561, 6.322, 20.553], [2.446, 7.94, 24.354], [4.198, 9.084, 24.777], [0.698, 3.837, 24.78], [2.541, 1.017, 16.201], [7.698, 1.394, 24.727], [4.286, 5.24, 21.129], [4.197, 1.393, 24.722], [2.448, 4.162, 22.964], [9.447, 1.44, 22.771], [5.948, 7.938, 24.35], [9.446, 7.938, 24.351], [9.878, 5.992, 18.737], [1.747, 1.784, 18.502], [1.536, 0.829, 17.31], [5.909, 2.917, 16.279], [9.077, 4.982, 17.879], [1.562, 9.871, 17.86], [7.435, 2.59, 16.273], [4.132, 8.755, 16.248], [0.903, 2.97, 14.202], [3.841, 7.759, 18.486], [9.947, 7.461, 15.567], [5.168, 1.546, 15.982], [6.895, 9.53, 15.843], [7.891, 6.833, 14.385], [5.997, 7.481, 17.196], [8.565, 3.812, 18.818], [2.687, 4.058, 16.517], [4.486, 7.558, 17.135], [10.042, 5.054, 14.216], [0.392, 7.964, 17.654], [3.075, 5.077, 18.796], [5.353, 3.811, 15.224], [3.19, 2.722, 14.874], [5.944, 5.79, 19.205], [0.278, 4.005, 13.337], [2.755, 5.334, 17.279]]}, "structure_after_r2SCAN": {"cell_angstrom": [10.5, 10.5, 30.0], "elements": "Si Si Si Si O Si O O O O O O O O Si O Si O O O O Si Si O Si O Si Si O Si O Si O O Si O O Si Si O Si O O O Si O Si O O O O O O O O Si O O O Si O O O O O O Si O O O Si O O O O Hf Hf Hf O O Hf O Hf O Hf O O Hf O O Hf Hf O O Hf Hf O O Hf Hf O O O O Hf O O Hf O Hf O O Hf O O O O O O O Hf O O O O Hf Hf O O O O O Hf Hf O O O O O O O O Hf Hf O O P P P O O O O O O O O O O O O P O Dy O O Dy O P P", "tags": "10110101010010101001100110010000001010010001110011011111001011010101111012222222211112211112212111111122111221212121221211121121221112221212222211111111111111111111111111", "positions_angstrom": [[5.212, 9.887, 11.676], [0.029, 0.477, 6.21], [3.872, 1.889, 11.606], [1.404, 1.052, 9.872], [0.359, 4.674, 5.571], [9.309, 2.461, 10.974], [9.82, 3.483, 7.593], [8.484, 1.229, 11.609], [0.684, 6.24, 7.781], [6.803, 9.639, 11.85], [0.181, 1.954, 5.559], [3.672, 9.9, 7.863], [10.202, 7.603, 10.072], [10.15, 7.222, 5.582], [4.396, 3.899, 9.514], [7.643, 7.976, 5.66], [10.293, 6.233, 9.151], [6.54, 6.491, 7.458], [8.519, 3.264, 5.29], [4.958, 10.209, 10.104], [1.427, 8.577, 11.985], [5.299, 6.483, 8.47], [2.772, 0.63, 7.261], [3.358, 2.845, 12.739], [8.232, 10.158, 11.29], [7.267, 3.893, 7.513], [9.726, 9.904, 8.731], [1.944, 5.106, 11.011], [4.418, 3.445, 7.962], [9.18, 8.419, 6.087], [9.658, 9.838, 5.411], [4.358, 3.107, 6.391], [4.987, 6.878, 5.379], [2.139, 1.494, 8.489], [9.412, 6.368, 14.016], [1.559, 10.446, 6.419], [4.203, 8.652, 12.11], [0.732, 6.16, 6.151], [6.57, 6.749, 5.87], [5.287, 7.973, 9.049], [3.713, 6.039, 6.042], [9.44, 8.628, 7.706], [3.912, 6.239, 7.646], [2.897, 4.231, 10.064], [4.197, 9.152, 9.165], [2.77, 6.428, 11.445], [8.556, 4.02, 8.468], [9.779, 0.637, 7.655], [4.762, 0.748, 12.407], [10.08, 6.866, 12.63], [2.232, 6.563, 5.649], [0.251, 2.078, 10.361], [5.324, 5.265, 9.567], [9.397, 9.291, 11.987], [8.418, 3.19, 9.844], [10.411, 8.089, 11.644], [7.074, 5.351, 5.22], [8.817, 5.601, 8.791], [9.593, 3.488, 12.216], [9.993, 3.36, 5.982], [0.583, 5.252, 10.162], [2.593, 1.031, 10.96], [3.708, 4.437, 5.694], [0.602, 10.132, 9.598], [3.584, 1.677, 6.302], [1.38, 4.514, 12.429], [7.146, 3.866, 5.888], [4.8, 2.646, 10.467], [2.896, 8.503, 9.863], [8.421, 9.996, 9.682], [2.845, 8.043, 11.413], [5.812, 2.971, 5.658], [8.741, 0.551, 18.803], [0.203, 6.014, 24.456], [7.206, 6.013, 24.449], [3.706, -0.606, 22.979], [5.455, 2.059, 24.079], [7.205, -0.604, 22.98], [5.455, 3.53, 22.687], [8.958, 6.058, 22.494], [8.954, 2.059, 24.086], [5.182, 2.512, 17.568], [4.983, 9.73, 16.668], [1.079, 5.661, 16.825], [7.805, 9.048, 19.124], [5.456, 6.057, 22.494], [8.956, 3.53, 22.695], [1.586, 1.242, 20.262], [3.837, 9.957, 18.437], [3.613, 1.814, 19.982], [7.432, 7.205, 15.831], [7.206, 4.644, 22.976], [7.201, 3.207, 24.507], [0.239, 5.007, 20.895], [0.206, 4.646, 22.982], [4.852, 3.385, 19.371], [-0.181, 2.061, 20.528], [8.327, 8.119, 17.43], [8.818, 1.63, 17.096], [2.653, 8.707, 19.523], [6.391, 7.924, 19.872], [3.454, 7.203, 20.718], [1.952, 0.81, 22.497], [1.954, 8.782, 22.695], [8.357, 1.612, 20.447], [1.149, -0.629, 20.36], [-0.223, 0.446, 16.411], [0.203, -0.603, 22.982], [5.457, 0.807, 22.496], [5.343, 6.364, 20.352], [1.952, 6.061, 22.498], [7.894, 5.134, 16.695], [3.705, 4.645, 22.978], [9.731, 3.397, 16.744], [3.707, 6.011, 24.452], [6.262, -0.323, 18.204], [8.954, 8.781, 22.69], [3.706, 3.204, 24.505], [3.8, 9.795, 20.917], [5.456, 8.779, 22.69], [5.149, 0.342, 19.931], [7.257, -0.166, 20.794], [7.249, 5.173, 20.876], [0.205, 0.764, 24.457], [6.316, 2.175, 20.112], [9.009, 5.97, 20.425], [1.955, 2.058, 24.082], [3.497, 5.564, 16.454], [7.204, 8.455, 24.507], [0.202, 8.456, 24.508], [1.326, 7.128, 19.256], [9.233, 7.815, 19.878], [2.094, 5.695, 20.333], [1.954, 7.309, 24.083], [3.706, 8.454, 24.506], [0.205, 3.207, 24.509], [2.25, 0.413, 15.951], [7.205, 0.764, 24.456], [3.839, 4.617, 20.842], [3.704, 0.762, 24.451], [1.955, 3.531, 22.693], [8.955, 0.81, 22.5], [5.456, 7.307, 24.079], [8.954, 7.308, 24.08], [9.508, 5.331, 18.511], [1.338, 1.164, 18.216], [1.205, 0.194, 17.021], [5.608, 2.284, 16.105], [8.793, 4.327, 17.575], [1.24, 9.243, 17.575], [7.125, 1.937, 16.072], [3.806, 8.088, 16.11], [0.769, 2.63, 13.954], [3.996, 7.167, 18.364], [9.684, 7.212, 15.375], [4.858, 0.961, 15.669], [6.431, 8.901, 15.64], [7.803, 6.401, 14.005], [5.698, 6.506, 16.597], [8.193, 3.184, 18.501], [2.256, 3.468, 16.339], [4.264, 6.857, 16.895], [10.108, 4.858, 14.168], [-0.061, 7.403, 17.501], [2.559, 4.529, 18.579], [5.07, 3.3, 15.164], [2.959, 2.243, 14.724], [5.586, 5.087, 18.905], [0.246, 3.817, 13.223], [2.249, 4.768, 17.067]]}, "notes_on_the_results": {"known_limit": "Where our DFT code holds a lanthanide's 4f shell in the core, it uses pslibrary's PAW files with an added f projector. That projector was set by agreement with VASP, so a repeat in VASP isn't wholly independent. "}, "run_times": ["melt and quench of 2 cells with the learned potential PET-MAD, 64 runs (170 atoms): 3,767 to 6,128 s each on 4 vCPUs (AMD EPYC).", "r²SCAN relaxation in our DFT code, 128 runs (170 atoms): 126 to 942 s each on 16 vCPUs (AMD EPYC, Intel Xeon).", "HSE06 single point in our DFT code, 4 runs (170 atoms): 458 to 932 s each on 16 vCPUs (AMD EPYC, Intel Xeon)."]}